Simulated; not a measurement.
{"formula": "ZnSc2S4", "space_group": "Fd-3m", "property": "Seebeck coefficient against doping and temperature", "of": {"carriers": "electrons"}, "method": {"name": "Boltzmann equation at a constant relaxation time, on r²SCAN's bands with spin–orbit coupling", "program": "The DFT code and BoltzTraP2 26.3.1", "known_error": "In our tests on 18 doped crystals with gaps under 1 eV in r²SCAN, it missed 76 measured coefficients by 24 μV/K in the median, and nine in ten by under 100."}, "notes": ["BoltzTraP2 interpolated the bands from 42 k-points that symmetry leaves distinct, and misses further points near the edges by about 1 meV.", "Each mass is that of one parabolic band with as many electrons and the same conductivity or Seebeck coefficient. Those are of the electrons alone, and count the undoped crystal's own among them.", "While one sign of carrier conducts, the coefficient depends on how the relaxation time changes with energy, and not on its length. The second set of values has scattering in proportion to the density of states, which in doped crystals missed measurements by more, nearly always falling short, and sometimes had the wrong sign.", "The highest power factor is sought among the dopings of 10¹⁷ to 10²¹ per cm³ that give the coefficient the carriers' own sign, and leave the Fermi level within 0.5 eV of the gap.", "Doping only moves the Fermi level in the static crystal's bands, which is crude at 10²¹ per cm³. Phonon drag and polarons are left out, and whether the crystal can be so doped or so heated isn't calculated."], "caution": "Some of these results are doubtful; see the notes after them.", "structure": {"origin_choice": 2, "cell": {"a": 10.491}, "sites": [["Zn", "8a", 0.125, 0.125, 0.125], ["Sc", "16d", 0.5, 0.5, 0.5], ["S", "32e", 0.2545, 0.2545, 0.2545]], "relaxed_in": "r²SCAN", "starting_structure": "a calculated one from the Materials Project"}, "values": {"net_doping_per_cm3": [1e+18, 1e+19, 1e+20, 1e+21], "seebeck_coefficient_microvolt_per_K": {"300 K": [-344, -162, -48, null], "600 K": [-438, -246, -92, null], "900 K": [-460, -300, -131, null]}, "seebeck_coefficient_with_scattering_by_density_of_states_microvolt_per_K": {"300 K": [-290, -117, -21, null], "600 K": [-380, -190, -48, null], "900 K": [-426, -239, -75, null]}, "conductivity_over_relaxation_time_1e18_per_ohm_m_s": {"300 K": [0.085, 0.83, 6.9, null], "600 K": [0.078, 0.77, 6.6, null], "900 K": [0.077, 0.71, 6.3, null]}, "undoped_seebeck_coefficient_microvolt_per_K": {"600 K": -320, "900 K": -194}, "undoped_seebeck_coefficient_with_scattering_by_density_of_states_microvolt_per_K": {"600 K": -744, "900 K": -506}, "undoped_conductivity_over_relaxation_time_1e18_per_ohm_m_s": {"600 K": 0.0007, "900 K": 0.024}, "undoped_carriers_of_each_sign_per_cm3": {"600 K": 6400000000000000.0, "900 K": 2.4e+17}, "fermi_level_above_the_conduction_band_bottom_eV": {"300 K": [-0.04, 0.04, 0.22, null], "600 K": [-0.13, 0.0, 0.21, null], "900 K": [-0.25, -0.07, 0.18, null]}, "conductivity_mass_in_electron_masses": {"300 K": [0.33, 0.34, 0.41, null], "600 K": [0.36, 0.37, 0.42, null], "900 K": [0.39, 0.4, 0.45, null]}, "seebeck_mass_in_electron_masses": {"300 K": [0.31, 0.32, 0.35, null], "600 K": [0.32, 0.33, 0.35, null], "900 K": [0.34, 0.34, 0.36, null]}, "highest_power_factor_over_relaxation_time_1e10_W_per_m_K2_s": {"300 K": 2.2, "600 K": 6.0, "900 K": 11}, "doping_at_that_power_factor_per_cm3": {"300 K": 2e+19, "600 K": 5e+19, "900 K": 9e+19}, "seebeck_coefficient_at_that_power_factor_microvolt_per_K": {"300 K": -133, "600 K": -135, "900 K": -135}, "gap_of_these_bands_eV": 0.9}, "ground_state": {"method": "r²SCAN", "program": "dft", "energy_above_hull_meV_per_atom": 3, "magnetic_order": "none"}, "notes_on_the_results": {"notes": ["The undoped crystal's own electrons and holes change the coefficient by 10 μV/K or more up to 10¹⁸ per cm³ at 900 K, and the second set's often at heavier doping and lower temperature too. Those values hang on the gap, and on giving electrons and holes the same relaxation time. r²SCAN usually makes a gap too narrow. HSE06 gives these bands a gap of 1.53 eV.", "The bands have a gap of 0.90 eV, against a gap of 0.93 eV without spin–orbit coupling.", "Within 0.3 eV of their bottom, the conduction bands have minima at Γ (one valley).", "The undoped values hang on the gap, and the coefficient above all on the assumption that electrons and holes have the same relaxation time. At 600 K they hold only for a perfect crystal, since a real one's defects can outnumber so few carriers. At 300 K the gap is too wide for the sums to give them.", "A null Seebeck coefficient at one doping is where the Fermi level would lie over 0.5 eV beyond the gap, which wasn't calculated.", "The remaining notes are on the crystal's structure and ground state.", "Learned potentials relaxed some other structures of this formula and put them higher, and DFT didn't calculate them, so one may still be lower.", "At its size, the gap in r²SCAN is typically 20 to 40% too narrow, by our tests, and can be under half the real one."]}, "run_times": {"this_property": ["r²SCAN+SOC single point with band energies, 3 runs (14 atoms, 4×4×4 k-mesh): from 11 s (bands at 10 k-points) to 21 s (bands at 42 k-points) on 16 vCPUs (AMD EPYC), summing to 43 s.", "BoltzTraP2, band interpolation and Boltzmann transport (14 atoms, 8 bands, 42 irreducible k-points): 3 s on 4 vCPUs (AMD EPYC).", "BoltzTraP2, band interpolation and search for valleys (14 atoms, 8 bands, 42 irreducible k-points): 2 s on 4 vCPUs (AMD EPYC).", "Together these used 12 vCPU-minutes."]}}